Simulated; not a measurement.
{"formula": "Ca3OsO6", "space_group": "P2_1/c", "property": "magnetic ground state among collinear orders", "method": {"name": "r²SCAN", "program": "dft", "known_error": "On insulators without a U in our tests, it told rightly whether a magnet has a net moment or is an antiferromagnet in 124 of 135, missed measured ordered moments by 0.4 μB on average, and gave an order to 9 of 22 that really have none. Its competing phases and elements may have used one too. Put on one zero, their energies agreed within 0.13 meV per atom in nine of ten, but about one magnetic run in fifty ended in another state."}, "notes": ["The moments are spins alone, and a site's is that within a sphere whose radius is about 0.4 of its atom's shortest bond. That holds only a third to three quarters of a 4d or 5d ion's spin.", "A label such as O1 counts that element's sites, in the structure's order.", "The values with spin–orbit coupling rest on a further run, with no atom moved and the spins started along c. All the others leave it out.", "The measured crystal that matches it was made under high pressure, and may be only metastable at normal pressure.", "The magnetic orders were compared without spin–orbit coupling, which is strong on Os, and can change which is lowest."], "caution": "Some of these results are doubtful; see the notes after them.", "values": {"magnetic_order": "antiferromagnetic", "kind_of_order_is_decided_in_this_method": true, "net_moment_μB_per_formula_unit": 0.0, "site_moments_μB": {"Os": [0.89, -0.89], "O1": [0.1, -0.1], "O2": [0.05, -0.05], "O3": [0.06, -0.06]}, "with_spin_orbit": {"sizes_of_spin_moments_μB": {"Os": 0.84}}, "without_it_on_the_same_k_points": {"sizes_of_spin_moments_μB": {"Os": 0.89}}, "list_of_orders": [{"order": "the ground state's order (spins opposed in all of the Os–Os pairs at 5.53 Å, all at 5.63 Å, none at 5.65 Å and none at 5.80 Å)", "energy_meV_per_magnetic_atom": -0.8}, {"order": "parallel spins", "energy_meV_per_magnetic_atom": 0}, {"order": "spins opposed in none of the Os–Os pairs at 5.53 Å, 1/4 at 5.63 Å, 1/4 at 5.65 Å and half at 5.80 Å", "energy_meV_per_magnetic_atom": 6.8}, {"order": "spins opposed in all of the Os–Os pairs at 5.53 Å, half at 5.63 Å, half at 5.65 Å and none at 5.80 Å", "energy_meV_per_magnetic_atom": 9.6}]}, "structure": {"cell": {"a": 5.531, "b": 5.797, "c": 9.658, "beta": 124.6}, "sites": [["Ca", "2a", 0, 0, 0], ["Ca", "4e", 0.2249, 0.0614, 0.7447], ["Os", "2d", 0.5, 0, 0.5], ["O", "4e", 0.1603, 0.1811, 0.4434], ["O", "4e", 0.2654, 0.7261, 0.4321], ["O", "4e", 0.3889, 0.0478, 0.2745]], "relaxed_in": "r²SCAN", "starting_structure": "a measured one from the Crystallography Open Database"}, "ground_state": {"method": "r²SCAN", "program": "dft", "energy_above_hull_meV_per_atom": 0}, "notes_on_the_results": {"notes": ["By their coarse meshes of k-points, the list's energies can be several meV off.", "Spins are opposed in all of the Os–Os pairs at 5.53 Å and in all at 5.63 Å. The spins form alternating (1 0 −2) layers, 4.5 Å apart.", "This is the lowest state found from ten collinear starts. The list's distances and energies, per Os, are from rougher runs with fewer k-points, on the structure relaxed from parallel spins. With the two compared states relaxed and with the full k-points, this state lies 1.0 meV per Os below parallel spins. The list leaves out further states, from +12.9 up.", "The ground state's band edges weren't searched for again with spin–orbit coupling, so its gap with that may be too wide.", "Without a U, the gap in r²SCAN of a compound with moments on an open d shell can be several times too narrow."]}}